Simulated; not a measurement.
{"formula": "CdZnTeSe", "space_group": "R3m", "property": "Seebeck coefficient against doping and temperature", "of": {"carriers": "electrons"}, "method": {"name": "Boltzmann equation at a constant relaxation time, on r²SCAN's bands with spin–orbit coupling and without rVV10", "program": "The DFT code and BoltzTraP2 26.3.1", "known_error": "In our tests on 18 doped crystals with gaps under 1 eV in r²SCAN, it missed 76 measured coefficients by 24 μV/K in the median, and nine in ten by under 100."}, "notes": ["BoltzTraP2 interpolated the bands from 132 k-points that symmetry leaves distinct, and misses further points near the edges by about 1 meV.", "Each mass is that of one parabolic band with as many electrons and the same conductivity or Seebeck coefficient.", "The values without an axis are for grains of all orientations side by side.", "While one sign of carrier conducts, the coefficient depends on how the relaxation time changes with energy, and not on its length. The second set of values has scattering in proportion to the density of states, which in doped crystals missed measurements by more, nearly always falling short, and sometimes had the wrong sign.", "The highest power factor is sought among the dopings of 10¹⁷ to 10²¹ per cm³ that give the coefficient the carriers' own sign, and leave the Fermi level within 0.5 eV of the gap.", "Doping only moves the Fermi level in the static crystal's bands, which is crude at 10²¹ per cm³. Phonon drag and polarons are left out, and whether the crystal can be so doped or so heated isn't calculated.", "The remaining notes are on the crystal's structure and ground state.", "Without spin–orbit coupling, a narrow gap in r²SCAN+rVV10 of a compound of Sb, Te, Hg or Tl can be too wide as well as too narrow.", "With spin–orbit coupling a gap in r²SCAN+rVV10 is usually too narrow, so it needn't be nearer the real one than the gap without."], "caution": "Some of these results are doubtful; see the notes after them.", "structure": {"cell": {"a": 4.308, "c": 21.078}, "sites": [["Cd", "3a", 0, 0, 0], ["Zn", "3a", 0, 0, 0.4918], ["Te", "3a", 0, 0, 0.8666], ["Se", "3a", 0, 0, 0.3761]], "relaxed_in": "r²SCAN+rVV10", "starting_structure": "a calculated one from the Alexandria database"}, "values": {"net_doping_per_cm3": [1e+18, 1e+19, 1e+20, 1e+21], "seebeck_coefficient_microvolt_per_K": {"300 K": [-217, -74, -22, null], "600 K": [-308, -136, -44, null], "900 K": [-366, -184, -66, null]}, "seebeck_coefficient_with_scattering_by_density_of_states_microvolt_per_K": {"300 K": [-166, -39, -3, null], "600 K": [-248, -82, -8, null], "900 K": [-300, -121, -15, null]}, "seebeck_coefficient_by_axis_microvolt_per_K": {"a": {"300 K": [-217, -74, -22, null], "600 K": [-308, -135, -44, null], "900 K": [-365, -184, -66, null]}, "c": {"300 K": [-217, -74, -22, null], "600 K": [-308, -136, -43, null], "900 K": [-366, -184, -65, null]}}, "conductivity_over_relaxation_time_1e18_per_ohm_m_s": {"300 K": [0.23, 2.0, 13, null], "600 K": [0.21, 1.9, 13, null], "900 K": [0.19, 1.8, 12, null]}, "conductivity_over_relaxation_time_by_axis_1e18_per_ohm_m_s": {"a": {"300 K": [0.22, 1.9, 12, null], "600 K": [0.2, 1.8, 12, null], "900 K": [0.18, 1.7, 12, null]}, "c": {"300 K": [0.26, 2.2, 14, null], "600 K": [0.23, 2.1, 14, null], "900 K": [0.21, 2.0, 14, null]}}, "undoped_seebeck_coefficient_microvolt_per_K": {"600 K": -512, "900 K": -360}, "undoped_seebeck_coefficient_with_scattering_by_density_of_states_microvolt_per_K": {"600 K": -824, "900 K": -561}, "undoped_seebeck_coefficient_by_axis_microvolt_per_K": {"a": {"600 K": -387, "900 K": -280}, "c": {"600 K": -788, "900 K": -528}}, "undoped_conductivity_over_relaxation_time_1e18_per_ohm_m_s": {"600 K": 0.00017, "900 K": 0.0081}, "undoped_conductivity_over_relaxation_time_by_axis_1e18_per_ohm_m_s": {"a": {"600 K": 0.00018, "900 K": 0.0083}, "c": {"600 K": 0.00016, "900 K": 0.0079}}, "undoped_carriers_of_each_sign_per_cm3": {"600 K": 650000000000000.0, "900 K": 3.4e+16}, "fermi_level_above_the_conduction_band_bottom_eV": {"300 K": [0.01, 0.13, 0.49, null], "600 K": [-0.05, 0.11, 0.48, null], "900 K": [-0.13, 0.08, 0.47, null]}, "conductivity_mass_in_electron_masses": {"300 K": [0.12, 0.14, 0.22, null], "600 K": [0.13, 0.15, 0.22, null], "900 K": [0.15, 0.16, 0.23, null]}, "seebeck_mass_in_electron_masses": {"300 K": [0.11, 0.12, 0.16, null], "600 K": [0.12, 0.12, 0.16, null], "900 K": [0.12, 0.13, 0.16, null]}, "highest_power_factor_over_relaxation_time_1e10_W_per_m_K2_s": {"300 K": 1.3, "600 K": 3.5, "900 K": 6.4}, "doping_at_that_power_factor_per_cm3": {"300 K": 3e+18, "600 K": 1e+19, "900 K": 2e+19}, "seebeck_coefficient_at_that_power_factor_microvolt_per_K": {"300 K": -135, "600 K": -133, "900 K": -134}, "gap_of_these_bands_eV": 0.99}, "ground_state": {"method": "r²SCAN+rVV10", "program": "dft", "energy_above_hull_meV_per_atom": 32, "magnetic_order": "none"}, "notes_on_the_results": {"notes": ["The bands have a gap of 0.99 eV, against a gap of 1.22 eV without spin–orbit coupling.", "Within 0.3 eV of their bottom, the conduction bands have minima at Γ (one valley).", "The undoped values hang on the gap, and the coefficient above all on the assumption that electrons and holes have the same relaxation time. At 600 and 900 K they hold only for a perfect crystal, since a real one's defects can outnumber so few carriers. At 600 K the coefficient can be tens of μV/K off, since the sums count no state over 18 kT from the Fermi level. At 300 K the gap is too wide for the sums to give them.", "A null Seebeck coefficient at one doping is where the Fermi level would lie over 0.5 eV beyond the gap, which wasn't calculated."]}, "run_times": {"this_property": ["r²SCAN single point, 2 runs (4 atoms): 3 s (108 k-points) and 8 s (392 k-points) on 4 vCPUs (Intel Xeon 6975P-C).", "r²SCAN single point with band energies, 2 runs (4 atoms, 108 k-points): 4 s (bands at 3 k-points) and 18 s (bands at 68 k-points) on 4 vCPUs.", "r²SCAN+SOC single point with band energies, 4 runs (4 atoms, 108 k-points): from 17 s (bands at 18 k-points) to 28 s (bands at 60 k-points) on 4 vCPUs (AMD EPYC), summing to 88 s.", "BoltzTraP2, band interpolation and Boltzmann transport (4 atoms, 10 bands, 132 irreducible k-points): 14 s on 4 vCPUs (Intel Xeon).", "BoltzTraP2, band interpolation and search for valleys (4 atoms, 10 bands, 132 irreducible k-points): 11 s on 4 vCPUs (Intel Xeon).", "Together these used 9.7 vCPU-minutes."]}}